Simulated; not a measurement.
{"material": "amorphous Si₈₇P₁₃ oxide", "nominal_atomic_percent": {"O": 67.37, "P": 4.24, "Si": 28.38}, "how_its_cells_were_made": "The learned potential PET-MAD-S 1.6 cooled 6 melts of about 98 atoms (starting temperature 4200 to 4500 K) at 92 to 99 K/ps, with its pressure corrected to DFT's, to 45% of their starting temperature, and then to 300 K in a few ps. VASP, in r²SCAN+rVV10 without spin, then relaxed each glass's atoms and volume at 0 K. Springs kept the hot anions from pairing. So fast a quench leaves more disorder than a real glass has, and the composition may really crystallise or unmix.", "cell": "Number 5 of 6. One cell's values scatter about the glass's.", "atoms_in_the_cell": {"O": 66, "P": 4, "Si": 28}, "structure": {"method": "A learned potential's quench, last relaxed in r²SCAN+rVV10 by our DFT code.", "cubic_cell_side_angstrom": 11.729, "positions_angstrom": {"O": [[11.65, 11.57, 5.73], [5.1, 7.16, 8.3], [2.08, 6.5, 11.72], [4.99, 10.17, 1.33], [10.41, 9.85, 8.01], [10.0, 11.12, 0.37], [0.09, 0.98, 8.12], [3.76, 7.2, 4.86], [6.56, 0.76, 5.79], [3.88, 2.38, 4.79], [1.4, 3.89, 7.65], [0.87, 11.56, 0.75], [0.54, 7.73, 1.88], [6.27, 7.07, 4.73], [8.62, 4.35, 7.56], [8.17, 9.19, 0.02], [1.17, 1.99, 1.73], [0.32, 3.96, 3.17], [6.18, 5.14, 8.85], [2.68, 8.95, 0.84], [11.51, 5.95, 10.7], [11.27, 1.31, 10.71], [5.94, 11.53, 3.43], [11.66, 2.8, 5.87], [0.01, 5.37, 5.84], [6.09, 9.78, 5.39], [1.82, 6.32, 8.29], [4.12, 11.56, 5.25], [11.0, 8.83, 4.16], [9.37, 9.31, 2.25], [2.87, 11.41, 2.06], [9.33, 6.24, 5.87], [1.79, 4.42, 10.03], [0.21, 11.21, 3.05], [8.4, 8.65, 4.69], [2.76, 3.69, 2.63], [9.47, 0.22, 9.27], [7.66, 2.08, 7.89], [2.26, 4.3, 5.21], [1.08, 4.24, 0.79], [9.75, 4.05, 4.55], [8.03, 3.55, 9.96], [2.19, 0.91, 6.49], [1.46, 7.71, 4.29], [8.37, 11.3, 7.07], [3.64, 4.59, 8.48], [6.53, 9.0, 2.94], [10.02, 2.7, 8.66], [8.09, 9.66, 9.17], [10.81, 6.36, 3.61], [2.94, 6.91, 2.45], [9.66, 7.75, 10.24], [7.0, 7.49, 10.23], [0.27, 8.17, 9.19], [1.95, 0.97, 3.86], [7.57, 11.09, 1.52], [3.37, 9.18, 3.35], [9.59, 10.98, 4.28], [10.38, 6.17, 8.32], [9.1, 1.84, 5.82], [0.05, 10.51, 10.23], [7.85, 6.91, 7.86], [5.0, 5.38, 6.4], [4.59, 4.89, 3.98], [1.18, 10.41, 7.79], [10.67, 1.56, 3.85]], "P": [[1.26, 3.46, 2.16], [2.9, 7.77, 3.75], [8.51, 3.2, 8.64], [2.11, 4.92, 8.58]], "Si": [[3.47, 9.99, 1.81], [5.7, 11.35, 5.02], [6.6, 6.73, 8.89], [0.02, 7.64, 3.43], [3.38, 3.78, 4.16], [9.53, 9.44, 3.85], [10.41, 5.48, 4.92], [4.85, 5.55, 7.99], [9.06, 5.93, 7.42], [0.1, 9.73, 8.81], [8.85, 10.23, 1.02], [8.26, 8.52, 10.32], [3.0, 1.0, 5.06], [0.91, 4.07, 6.08], [10.94, 7.01, 9.59], [10.28, 2.6, 5.01], [1.39, 0.39, 2.29], [10.68, 1.31, 9.21], [11.03, 0.03, 4.25], [11.43, 11.56, 11.43], [5.01, 6.1, 4.97], [7.93, 1.07, 6.61], [6.8, 8.61, 4.49], [6.28, 10.47, 2.27], [9.07, 10.67, 8.37], [2.0, 7.54, 1.19], [1.12, 5.27, 11.26], [0.87, 0.11, 7.01]]}}, "density": {"method": "The volume that VASP's r²SCAN+rVV10 gave after the learned potential's quench.", "known_error": "It was 4% from the measured density (root mean square) in 45 oxide glasses and dense films.", "caution": "Some of these results are doubtful; see the notes after them.", "g_per_cm3": 2.02, "notes_on_the_results": {"caution": ["In this cell, 15% of the volume lies over 2.2 Å from any atom, where another cell of this glass has 3%. Such holes can put the density, the conductivity and the dielectric constants far under a dense film's."]}}, "thermal_conductivity": {"method": "Calculated by the harmonic theory of Allen and Feldman, in r²SCAN+rVV10 without spin, by our plane-wave PAW DFT code. That relaxed the cell's atoms again at its volume, to 0.003 eV/Å, and found its force constants by perturbation theory, at 500 eV and Γ. They were interpolated to 4×4×4 wavevectors, with the long-ranged forces of the Born charges. A mode's diffusivity sums its couplings to the others by the heat flux, and we gave that sum's delta function a Gaussian's standard deviation of 1.6 meV, which is four spacings of the lower half of the modes. The modes have Bose–Einstein statistics, and the structure is frozen at every temperature. Anharmonicity, the long free paths of sound waves, any electrons' heat and a film's interfaces are left out.", "known_error": "It usually reads low, and it failed its check on films. For about 55 bulk oxide glasses at room temperature, it gave a median 0.8 of the measured value, and 0.65 to 1.1 for eight in ten. About a quarter of those were measured as diffusivities, which we multiplied by our own heat capacities. For 19 oxide and nitride films the median was 0.8 too, but that range was 0.5 to 1.6, and it predicted the changes between one laboratory's films no better than assuming none. In–Zn and In–Ga–Zn oxides read 0.45 to 0.75, and no oxide of Hf or Zr could be checked. Other temperatures are nearly unchecked, and the cold values can be much lower still, as Si₃N₄'s was at 100 K.", "at_300_k_w_per_m_k": 0.711, "along_x_y_and_z_at_300_k_w_per_m_k": [0.723, 0.717, 0.693], "by_temperature_w_per_m_k": {"100 K": 0.345, "150 K": 0.483, "200 K": 0.582, "250 K": 0.655, "300 K": 0.711, "400 K": 0.79, "500 K": 0.84, "600 K": 0.873}}, "dielectric_response": {"method": "Perturbation theory in r²SCAN+rVV10 by our DFT code, on a shifted 2×2×2 mesh, with the ions' part from the harmonic modes at Γ. One soft mode can dominate that part in a cell.", "known_error": "These weren't themselves checked against measurements. In 356 oxide cells both constants were a median 2% above those of a method in VASP, whose static constant erred by about 25% against measured oxides. That one was 1.6 to 1.8 times too high for five of nine films with much La or Zr, and only 0.4 to 0.6 of the four highest measured constants, those of Nb₂O₅, SrTa₂O₆, LaLuO₃ and a bismuth borate.", "electronic_dielectric_constant": 2.01, "static_dielectric_constant": 3.56, "mean_born_charges_e": {"O": -1.53, "P": 3.32, "Si": 3.14}}, "run_times": ["r²SCAN+rVV10 relaxation, perturbation theory with a field and Allen–Feldman sums in our DFT code (98 atoms): 711 s on 16 vCPUs (AMD EPYC)."]}